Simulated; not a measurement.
{"formula": "Ce15B8N25", "space_group": "R-3c", "property": "relaxed structure and ground state", "method": {"name": "revPBE", "program": "dft", "in_general": "The crystal is relaxed with density functional theory in a plane-wave PAW code, using revPBE, a GGA functional, with spin. DFT starts from a learned potential's guess (PET-MAD or PET-OMat) where that lies near the starting structure, and from the starting structure too where the guess goes far. A few collinear magnetic orders are tried wherever a moment survives, and the relaxation keeps the starting symmetry unless such an order lowers it. All this is at 0 K, for perfectly ordered crystals, without zero-point energy, spin–orbit coupling, a Hubbard U or long-range dispersion forces."}, "notes": ["Ce's 4f electrons are in the valence. Functionals often place such levels poorly, and we haven't tested revPBE on them."], "values": {"volume_Å3_per_atom": 12.79, "density_g_per_cm3": 6.87, "formation_energy_eV_per_atom": -1.255, "band_gap_eV": 0.0, "magnetic_order": "ferromagnetic", "net_spin_moment_μB_per_formula_unit": 5.41, "largest_atomic_spin_moment_μB": 0.42}, "structure": {"cell": {"a": 14.233, "c": 20.999}, "sites": [["Ce", "18e", 0.1479, 0, 0.25], ["Ce", "36f", 0.0027, 0.262, 0.8379], ["Ce", "36f", 0.0187, 0.1604, 0.0711], ["B", "12c", 0, 0, 0.1646], ["B", "36f", 0.0253, 0.4644, 0.6268], ["N", "6b", 0, 0, 0], ["N", "36f", -0.0004, 0.2066, 0.9558], ["N", "36f", 0.0072, 0.4811, 0.4219], ["N", "36f", 0.0204, 0.1114, 0.8351], ["N", "36f", 0.05, 0.4585, 0.8207]], "relaxed_in": "revPBE", "starting_structure": "a measured one from the Crystallography Open Database", "before_relaxation": {"space_group": "R-3c", "cell": {"a": 14.5, "c": 21.155}, "sites": [["Ce", "18e", 0.1494, 0, 0.25], ["Ce", "36f", 0.0018, 0.2597, 0.8373], ["Ce", "36f", 0.0161, 0.158, 0.0719], ["B", "12c", 0, 0, 0.165], ["B", "36f", 0.029, 0.469, 0.626], ["N", "6b", 0, 0, 0], ["N", "36f", 0.003, 0.207, 0.957], ["N", "36f", 0.0077, 0.4833, 0.4203], ["N", "36f", 0.0147, 0.1063, 0.8333], ["N", "36f", 0.044, 0.453, 0.821]]}}, "measured": ["The calculation began from the structure of COD 1511691 (Gaude et al., Journal of Solid State Chemistry, 1985, doi:10.1016/0022-4596(85)90311-1)."], "notes_on_the_results": {"notes": ["Relaxed Ce₁₅B₈N₂₅: space group R-3c, 96 atoms in the primitive cell, 12.79 Å³ per atom, 6.87 g/cm³", "Neighbours: Ce1 has 8 N at 2.41 to 2.77 Å, 4 B (2 at 2.76 and 2 at 2.78 Å) and 10 Ce at 3.65 to 3.76 Å. Ce2 has 8 N at 2.28 to 2.85 Å, 5 B (3 at 2.84 to 3.00 and 2 at 3.71 to 3.92 Å) and 9 Ce at 3.57 to 3.93 Å. Ce3 has 9 N at 2.31 to 3.01 Å, 5 B (3 at 2.91 to 2.96 and 2 at 3.75 to 3.91 Å) and 9 Ce at 3.57 to 3.93 Å. B1 and B2 have 3 N at 1.46 to 1.49 Å. N1 has 6 Ce at 2.63 Å. N2, N3, N4 and N5 have 1 B at 1.46 to 1.49 Å and 5 Ce at 2.28 to 3.01 Å.", "Formation energy: −1.255 eV per atom, from fcc Ce (space group Fm-3m), α-rhombohedral B (space group R-3m) and N₂ molecules.", "Magnetism: undecided, since a doubled cell would be over our limit of 160 atoms, and so no order that alternates from cell to cell was tried. The results here are for the lowest order that was found without doubling the cell, which is ferromagnetic, with a net moment of 5.41 μB per formula unit (μ₀M = 0.103 T). There too, the lowest states are too close to rank with confidence. The pairs that N bridges at over 140° are Ce–N–Ce at 5.14 to 5.48 Å (154 to 180°). The moments within atomic spheres, whose radii are about 0.4 of each atom's shortest bond and so grow with it, are Ce1 0.42, Ce2 0.27, Ce3 0.30, N1 −0.04 μB. DFT often gives a metal weak moments that the real one lacks, so these may not be real.", "This is the lowest state found from five collinear starts. On the structure relaxed from parallel spins, rougher runs with fewer k-points give the states these energies in meV per Ce, by the share of pairs that are opposed: parallel, 0; parallel (0.2 to 0.5 μB on only 87% of the Ce), +0.1; all of Ce2–Ce3 at 3.57 Å, none of Ce1–Ce1 at 3.65 Å, none of Ce1–Ce3 at 5.19 Å, all at 5.20 Å and all of Ce3–Ce3 at 5.26 Å, +1.6. With each relaxed and with the full k-points, the best other state lies 0.8 meV per Ce higher. The list leaves out further states, from +1.9 up.", "Band gap (revPBE): none, so it is a metal. The density of states at the Fermi level, averaged over about 0.1 eV, is 1.12 per eV per atom. Its spin polarisation is 63%, in favour of the majority spin. It is on the verge of being a half-metal, and isn't counted as one: the minority spin has a gap of 0.08 eV, with the Fermi level within 0.05 eV of its upper edge."]}, "run_times": {"this_calculation": ["The learned potential PET-MAD, first guess at the structure, which DFT may not use (96 atoms): 20 s on 4 vCPUs (AMD EPYC).", "revPBE single point, 9 runs (96 atoms): from 41 s (32 k-points, light settings) to 41 min (108 k-points, spin-polarised) on 16 vCPUs, summing to 1.8 h.", "revPBE single point (96 atoms, 32 k-points, spin-polarised, light settings): 12 min on 32 vCPUs (AMD EPYC).", "revPBE relaxation, 4 runs (96 atoms, 50 k-points): from 11 min (7 steps) to 1.8 h (spin-polarised, 7 steps) on 16 vCPUs, summing to 3.3 h.", "revPBE single point with band energies, 2 runs (96 atoms, 80 k-points, spin-polarised): 11 min (bands at 9 k-points) and 16 min (bands at 32 k-points) on 16 vCPUs (AMD EPYC).", "Together these used 95 vCPU-hours."]}}